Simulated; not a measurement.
{"property": "core-level binding energies and their shifts (XPS)", "surface": "hydroxylated MgO(111), with 13.1 bridging OH per nm²", "species": "O (oxygen atom), after a reaction on the surface. It has become HO2 (with OH from the slab, bonded to the surface's Mg). Within the slab 3 Mg–O bonds opened.", "structure_from": "r²SCAN+rVV10 in our DFT code relaxed it, after a search with a learned potential. That search was for the whole adsorbate and met this product on the way, so other products may lie lower, and the barrier to it wasn't calculated. In that functional it lies at -1.96 eV from the clean slab and the free adsorbate.", "series": ["Core levels of the products of the adsorption of single atoms on hydroxylated MgO(111), with 13.1 bridging OH per nm², changing the element", "Core levels of the products of the adsorption of OHx on hydroxylated MgO(111), with 13.1 bridging OH per nm², changing the number of H", "Core levels of the products of the adsorption of O on hydroxylated crystalline oxides, changing the oxide"], "slab": "The slab was cut from the bulk crystal, with 3 layers of Mg, of which the lowest is held. Both its outer planes are of OH. Here its cell has 24 H, 49 O and 36 Mg in all, on 0.91 nm², which makes 1.09 of the added species per nm².", "definition": "A binding energy is the energy that takes one electron out of that atom's core shell, with the other electrons relaxed and the nuclei held, as in the main line of an X-ray photoelectron spectrum (XPS). It counts from the clean face's vacuum level, with the substrate's own lines held where they are on the clean face, as spectra are aligned in practice. A measured spectrum counts from the sample's Fermi level, and so lies several eV lower, so it's the distances between the lines here, the substrate's included, that compare with one. A shift is this line less the other, so that a positive one is a higher binding energy. Its initial-state part is the change in the depth of the shell's Kohn–Sham level without a hole, and its final-state part is the rest, which is negative where the hole is better screened. Satellites, multiplets and vibrations are left out.", "method": "Plane-wave PAW DFT in VASP 6.6.1, in r²SCAN, HSE06 and PBEsol, all on that one structure, with a cutoff of 450 eV, real-space projectors, Gaussian smearing of 0.05 eV, the Γ point, and the Coulomb kernel cut off across the vacuum. The PAW files are H, O and Mg_GW. Each energy is the difference of two self-consistent total energies, with and without the hole (ΔSCF). The hole is spherical and has no spin, and the rest of the core is frozen. The runs have no spin. The electron leaves the slab. Our own classical correction turns the thin slab, with a hole in every cell, into a thick solid with one hole. It treats the hole as a charge in a layered dielectric (after Komsa and Pasquarello, Phys. Rev. Lett. 110, 095505, 2013), whose permittivity is the slab's own answer to a field in r²SCAN. With a hole the bands' fillings are held, with few or no empty bands, so VASP's warnings of too few bands and of their order are expected. The energy is minimised until a step gains under 3 meV, or for at most 16 steps (twice, if those still gain over 30), in PBEsol from the ground state's orbitals, and then in each other functional from the last one's. That aims at the state which grows out of the ground state, though where the hole pulls an empty level down, electrons can drift into it. Charges are Bader's, from critic2, and count the hole's own. They're only a rough guide to a shift, since a hole makes its atom's basin swell, and the border between two atoms of one element moves easily. So a species' gain of Bader electrons overstates what the hole draws from the slab, most of all where its atom is bonded to the surface. A bond here is a distance within about 0.4 Å of the sum of two covalent radii.", "scale": "The calculation gives only differences, so each functional is made to match one measured line of each element, which no shift depends on: O 1s at 539.9 eV in H2O gas (as given by Ozaki et al., 2016); Mg 2p3/2 at 49.5 eV from the Fermi level in magnesium (as given by the X-Ray Data Booklet), with HSE06 made to match r²SCAN on MgCp2 gas instead. ", "known_errors": "Our lab check was on OH, water and small molecules on oxides, half of them on TiO₂. r²SCAN missed 14 measured shifts between two lines of one element in one sample by 0.30 eV on average, or 11% of their mean size (HSE06 by 0.31 eV and PBEsol by 0.29 eV), and by 1.1 at most, and had the right sign in 14 of the 14 of 0.2 eV or more. It missed 4 distances between lines of unlike elements by 0.34 eV on average, or 0.16% (HSE06 by 0.26 eV and PBEsol by 0.53 eV), and by 0.5 at most. That met our own marks. The scale of Mg is set in a metallic crystal, and carries over to other materials less well. On such scales r²SCAN's binding energies of gases were off from measurements by -0.1 to +0.1 eV for Sn, -1.2 to -0.3 eV for Ti, -1.1 to -0.3 eV for Cr, +0.3 to +0.4 eV for Fe and +0.2 to +0.9 eV for Co (at most 0.3%), and no other element was tested. A distance between such a line and another element's has that error too, and shifts between like compounds should be surer. On the molecules by which we chose the PAW files, r²SCAN's shifts differed on average from those of all-electron PySCF, whose whole core relaxes, by 0.03 eV for O (2%; 8 molecules; 0.05 eV in the final-state part alone) and 0.29 eV for Mg (12%; 4 molecules; 0.07 eV in the final-state part alone). In tests on a few insulators and semiconductors, a line moved by 0.03 eV on average and 0.16 at most with the holes twice as far apart, at the same coverage (21 holes, in PBEsol); by 0.03 eV on average and 0.10 at most with a thicker slab (9 holes, in PBEsol); by 0.01 eV on average and 0.08 at most with a finer k-mesh (15 holes, in PBEsol); by 0.03 eV on average and 0.13 at most with a cutoff of 600 eV and exact projectors (9 holes, in r²SCAN). Between our thin slabs of one compound, the distance of the substrate's own lines from each other varies by up to about 0.4 eV (0.7 in SrTiO₃). No shift of a surface species from a free molecule was checked against measurements, and such a one also has the error of the face's vacuum level. The lines are for this coverage, and include the field of the species in the other cells. In three PBEsol tests outside metals, a quarter of the coverage moved a line by 0.14 to 0.37 eV, or 14 to 27% of the species' change to the vacuum level. A line also depends on its structure: bonds 0.02 Å shorter moved one molecule's Hf 4f by 0.22 eV.", "substrate": {"about": "Its own lines are of a hole on one atom near the clean slab's middle, which is only 3 Å under its outermost atoms, moved by their initial-state shifts to the mean of that element's atoms there.", "binding_energy_eV": {"Mg 2p3/2": {"r²SCAN": 51.51, "HSE06": 51.55, "PBEsol": 51.35}, "O 1s": {"r²SCAN": 532.23, "HSE06": 532.09, "PBEsol": 532.36}}, "electronic_permittivity_in_the_slab's_middle_in_r²SCAN": 2.9, "change_of_the_vacuum_level_from_the_clean_face's_in_r²SCAN_eV": 0.67}, "lines": [{"line": "O 1s", "atom": "O1", "which_is": "O, bonded to O and 3 Mg of the surface", "atoms_like_it_with_itself": 1, "bond_lengths_ang": {"surface O": [1.45], "surface Mg": [2.02, 2.02, 2.02]}, "height_over_the_clean_face's_outermost_heavy_atom_ang": -0.1, "doubt": "Its energy was slow to settle, probably as electrons drifted into a level that the hole pulls down. So every functional's value may include some or all of that transfer, and a measured line may be split, or lie higher. ", "binding_energy_eV": {"r²SCAN": 534.9, "HSE06": 534.96, "PBEsol": 534.97}, "shifts": [{"from": "the substrate's own line", "eV": {"r²SCAN": 2.67, "HSE06": 2.88, "PBEsol": 2.61}, "initial-state_part_in_r²SCAN_eV": 2.19, "final-state_part_in_r²SCAN_eV": 0.48}, {"from": "free H2O's O bonded to 2 H", "eV": {"r²SCAN": -5.0, "HSE06": -4.94, "PBEsol": -4.93}, "initial-state_part_in_r²SCAN_eV": -2.18, "final-state_part_in_r²SCAN_eV": -2.82}], "in_r²SCAN": {"bader_charge_without_and_with_the_hole_e": [-0.82, -0.43], "species'_gain_of_bader_electrons_with_the_hole": 0.62, "correction_for_the_hole's_images_already_included_eV": 3.03}}, {"line": "Mg 2p3/2", "atom": "Mg2", "which_is": "surface Mg bonded to 5 O, and to O of the species", "atoms_like_it_with_itself": 3, "bond_lengths_ang": {"O": [2.01, 2.01, 2.08, 2.1, 2.11], "species O": [2.02]}, "height_over_the_clean_face's_outermost_heavy_atom_ang": -1.1, "binding_energy_eV": {"r²SCAN": 51.6, "HSE06": 51.67, "PBEsol": 51.44}, "shifts": [{"from": "the substrate's own line", "eV": {"r²SCAN": 0.09, "HSE06": 0.12, "PBEsol": 0.09}, "initial-state_part_in_r²SCAN_eV": -0.08, "final-state_part_in_r²SCAN_eV": 0.17}], "in_r²SCAN": {"bader_charge_without_and_with_the_hole_e": [1.67, 2.31], "range_of_the_like_atoms'_initial-state_shifts_from_this_one_eV": [-0.09, 0.06], "correction_for_the_hole's_images_already_included_eV": 2.92}}, {"line": "O 1s", "atom": "O3", "which_is": "surface O bonded to H, and to O of the species", "atoms_like_it_with_itself": 1, "bond_lengths_ang": {"H": [0.98], "species O": [1.45]}, "hydrogen_bonds": ["donated to O, 2.09 Å from the H"], "height_over_the_clean_face's_outermost_heavy_atom_ang": 1.4, "doubt": "Its energy was slow to settle, probably as electrons drifted into a level that the hole pulls down. So every functional's value may include some or all of that transfer, and a measured line may be split, or lie higher. ", "binding_energy_eV": {"r²SCAN": 536.18, "HSE06": 536.33, "PBEsol": 536.13}, "shifts": [{"from": "the substrate's own line", "eV": {"r²SCAN": 3.95, "HSE06": 4.24, "PBEsol": 3.77}, "initial-state_part_in_r²SCAN_eV": 3.7, "final-state_part_in_r²SCAN_eV": 0.25}], "in_r²SCAN": {"bader_charge_without_and_with_the_hole_e": [-0.71, -0.5], "correction_for_the_hole's_images_already_included_eV": 3.06}}], "agreement_of_the_functionals": {"shifts_whose_sign_they_agree_on": 3, "shifts_whose_sign_they_disagree_on": 0, "other_shifts_within_0.1_eV_of_zero_in_one_or_more": 1, "their_mean_span": "0.21 eV, or 7% of the shifts' mean size"}, "clean_face's_top_atoms'_binding_energies_in_r²SCAN_eV": ["O bonded to H and 3 Mg, 0.0 Å deep: 534.41", "Mg bonded to 6 O, 1.1 Å deep: 51.65", "O bonded to 6 Mg, 2.3 Å deep: 532.23"], "structure": {"about": "In Å, with z along the outward normal. The atoms with lines are numbered, and the rest of the species and the slab's nearest atoms follow.", "cell_ang": [[10.276, 0.0, 0.0], [-5.138, 8.899, 0.0], [0.0, 0.0, 20.0]], "atoms": ["O1 0.00 0.00 0.00", "Mg2 0.87 1.51 -1.02", "O3 -0.21 -0.18 1.43", "H -0.99 -0.76 1.37", "O 0.01 2.97 0.06", "O 2.57 1.49 0.06", "Mg 0.88 -1.49 -1.04", "Mg -1.73 0.02 -1.05", "O 1.72 2.98 -2.23", "O 1.71 0.01 -2.23", "O -0.84 1.49 -2.24", "H -0.01 2.81 1.00", "H 2.46 1.43 1.00", "H -2.40 1.39 0.98", "H 0.08 -2.88 1.00", "O -0.86 -1.47 -2.23", "O -2.51 -1.45 0.12", "H 2.40 -1.39 0.99", "Mg 0.86 4.46 -0.99", "Mg 3.44 2.98 -0.99", "O -2.55 1.49 0.05", "O 0.02 -2.95 0.05", "Mg 0.01 2.98 -3.44", "Mg 2.58 1.50 -3.44", "Mg -1.70 2.98 -1.00", "O 2.58 -1.47 0.05", "Mg 3.43 0.01 -1.00"]}, "run_times": ["the ground state of a slab in VASP, in PBEsol and then r²SCAN and then HSE06, with its answer to a field (109 atoms): 397 s on 16 vCPUs (AMD EPYC).", "a core hole of a slab in VASP, in PBEsol and then r²SCAN and then HSE06, 3 runs (109 atoms): 384 to 480 s each on 16 vCPUs (AMD EPYC)."]}